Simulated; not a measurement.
{"formula": "ScNbO4", "space_group": "P2/c", "property": "surface energy and band edges", "of": {"face": "(0 1 1)", "termination": "O, with Sc at 0.09 Å beneath it as cut"}, "method": {"name": "r²SCAN on a slab, with HSE06 for the band edges that are marked so", "program": "dft", "known_error": "In our tests on ten faces, ionisation energies were on average 0.4 eV off in HSE06 and 0.8 in r²SCAN, and up to 1.1 and 1.7 too low (MgO), and seven faces' affinities 0.3 and 0.4 eV off on average, and up to 0.9 and 1.2; the surface energy is untested."}, "notes": ["The cut breaks 10.9 Sc–O (2.06 to 2.10 Å) and 5.4 Nb–O (2.17 Å) bonds per nm², for the two new faces together.", "The slab is bare and stoichiometric. A learned potential (PET-OMat) chose its cut and starting positions, from which r²SCAN relaxed it, with its middle held. A reconstruction may have been missed.", "The remaining notes are on the crystal's structure and ground state.", "In a wide-gap oxide of Ti, V, Nb, Ta, Mo or W, the gap in r²SCAN is typically 0 to 15% below the measured edge of absorption, by our tests."], "values": {"surface_energy_J_per_m2": 1.29, "ionisation_energy_eV": 6.33, "electron_affinity_eV": 2.34, "ionisation_energy_hse06_eV": 7.05, "electron_affinity_hse06_eV": 1.92, "gap_at_face_eV": 3.99, "tensile_surface_stress_averaged_over_directions_N_per_m": 0.8, "outer_atoms_move_out_from_slab_middle_A": {"O": -0.03}}, "structure": {"cell": {"a": 4.822, "b": 5.688, "c": 5.092, "beta": 91.07}, "sites": [["Sc", "2e", 0, 0.1824, 0.25], ["Nb", "2f", 0.5, 0.6839, 0.25], ["O", "4g", 0.2361, 0.1144, 0.5927], ["O", "4g", 0.2815, 0.3938, 0.0622]], "relaxed_in": "r²SCAN", "starting_structure": "a calculated one from the Materials Project", "slab": {"atoms": 60, "thickness_A": 19.0, "surface_cell": {"a": 4.82, "b": 7.63, "gamma": 90.7}}}, "ground_state": {"method": "r²SCAN", "program": "dft", "energy_above_hull_meV_per_atom": 0, "magnetic_order": "none"}, "run_times": {"this_property": ["The learned potential PET-OMat, first guess at the structure, which DFT may not use (12 atoms): 9 s on 4 vCPUs (AMD EPYC).", "The learned potential PET-OMat, screening and relaxations of candidate slabs, 3 runs (at most 128 atoms): from 54 s (1 face) to 7.0 min (14 faces) on 16 vCPUs, summing to 8.9 min.", "r²SCAN relaxation in a fixed cell, 6 runs (cell with vacuum): from 25 s (24 atoms, 16 k-points, 3 steps) to 2.7 min (48 atoms, 12 k-points, 6 steps) on 16 vCPUs, summing to 8.1 min.", "r²SCAN single point, 7 runs: from 4 s (12 atoms, 100 k-points) to 16 s (36 atoms, 6 k-points, cell with vacuum) on 4 vCPUs (AMD EPYC), summing to 69 s.", "r²SCAN single point, 5 runs (cell with vacuum): from 16 s (48 atoms, 20 k-points) to 26 s (36 atoms, 20 k-points) on 16 vCPUs (AMD EPYC), summing to 1.9 min.", "r²SCAN single point with band energies, 3 runs (cell with vacuum): from 18 s (36 atoms, 20 k-points, bands at 38 k-points) to 88 s (60 atoms, 15 k-points, bands at 29 k-points) on 16 vCPUs (AMD EPYC), summing to 2.4 min.", "r²SCAN single point with band energies, 2 runs (12 atoms, bands at 1 k-point): 3 s (40 k-points) and 4 s (54 k-points) on 4 vCPUs (AMD EPYC).", "HSE06 single point with band energies (12 atoms, 40 k-points, bands at 9 k-points): 44 s on 16 vCPUs (AMD EPYC).", "HSE06 single point, 3 runs (cell with vacuum): from 1.8 min (24 atoms, 9 k-points) to 3.5 min (36 atoms, 9 k-points) on 16 vCPUs, summing to 7.9 min.", "Together these used 8.1 vCPU-hours.", "These runs were for 3 cuts of its faces together."]}}